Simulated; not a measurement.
{"formula": "Mg2TeI2", "space_group": "R-3m", "property": "spin–orbit splittings at the band edges", "method": {"name": "r²SCAN with spin–orbit coupling", "program": "dft", "known_error": "In our tests on 11 semiconductors with no atom heavier than tellurium, r²SCAN's split-off energies were typically 5% under the measured ones (in Carrier and Wei, arXiv:cond-mat/0403409), while its gaps are usually too narrow, and its spin splittings have had only one test against measurement (Sakano et al., arXiv:1205.3005)."}, "notes": ["The bands, and so the gap, were made self-consistent with spin–orbit coupling, with no atom moved.", "The crystal has an inversion, which with time reversal keeps every level twofold, so no band's spins are split.", "Coordinates of k are in the reciprocal axes of the conventional cell.", "The remaining notes are on the crystal's structure and ground state.", "The gap in r²SCAN+rVV10 is typically 20 to 30% too narrow, by our tests.", "With spin–orbit coupling a gap in r²SCAN+rVV10 is usually too narrow, so it needn't be nearer the real one than the gap without."], "caution": "Some of these results are doubtful; see the notes after them.", "values": {"r²SCAN_gap_without_the_coupling_eV": 2.17, "r²SCAN_gap_with_the_coupling_eV": 1.89, "valence_top_at": "Γ", "conduction_bottom_at": "zone-boundary point k = (0.5, 0, 0.5)", "valence_spin_splitting_meV": 0, "valence_spin_splitting_coefficient_α_eV_Å": 0, "conduction_spin_splitting_meV": 0, "conduction_spin_splitting_coefficient_α_eV_Å": 0}, "structure": {"cell": {"a": 4.17, "c": 30.85}, "sites": [["Mg", "6c", 0, 0, 0.3892], ["Te", "3a", 0, 0, 0], ["I", "6c", 0, 0, 0.2238]], "relaxed_in": "r²SCAN+rVV10", "starting_structure": "a calculated one, made by putting other elements into a structure from the Materials Project or the Crystallography Open Database and relaxing it with the learned potential PET-OMat"}, "ground_state": {"method": "r²SCAN+rVV10", "program": "dft", "energy_above_hull_meV_per_atom": 16, "magnetic_order": "none"}, "notes_on_the_results": {"notes": ["Without the coupling, the valence edge at Γ has three levels within 483 meV. With it, the second pair of levels there lies 314 meV lower than the first, and the third 917 meV lower. The closest fit to one threefold level has a split-off energy of 633 meV. That doesn't count as a value, since levels so far apart may be unrelated, and fit by chance.", "Without the coupling, the conduction edge isn't a threefold level that lies clear of the other bands, so it gets no split-off energy."]}, "run_times": {"this_property": ["r²SCAN single point, 2 runs (5 atoms): 4 s (100 k-points) and 13 s (338 k-points) on 4 vCPUs (Intel Xeon).", "r²SCAN single point with band energies, 2 runs (5 atoms, 100 k-points): 7 s (bands at 20 k-points) and 10 s (bands at 60 k-points) on 4 vCPUs (Intel Xeon).", "r²SCAN+SOC single point with band energies (5 atoms, 100 k-points, with a search for the band edges over many further k-points): 11 s on 16 vCPUs (Intel Xeon).", "Together these used 5.2 vCPU-minutes."]}}